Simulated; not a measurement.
{"formula": "Ge7Si9", "space_group": "P1", "property": "effective masses", "method": {"name": "r²SCAN without spin–orbit coupling or phonons, as the bare bands' conductivity masses, averaged over each edge's carriers at 300 K", "program": "The DFT code and BoltzTraP2 26.3.1", "known_error": "In our tests against HSE06 with spin–orbit coupling, r²SCAN's mean masses were 8% off for the electrons of 12 semiconductors and 13% off for the holes of nine, which were mostly too light."}, "notes": ["A carrier's mass is the harmonic mean over directions.", "The distance to the next band is the least at one k-point, among the states within 0.1 eV of the edge.", "Coordinates of k are in the reciprocal axes of the conventional cell."], "structure": {"cell": {"a": 5.534, "b": 7.826, "c": 15.661, "alpha": 90, "beta": 90.01, "gamma": 90.01}, "sites": [["Ge", "1a", 0, 0, 0], ["Ge", "1a", -0.0006, 0.0019, 0.4973], ["Ge", "1a", 0.237, 0.494, 0.8713], ["Ge", "1a", 0.2389, 0.4929, 0.3722], ["Ge", "1a", 0.2396, 0.4938, 0.1248], ["Ge", "1a", 0.2414, 0.496, 0.622], ["Ge", "1a", 0.2481, 0.001, 0.8713], ["Ge", "1a", 0.4939, 0.7503, 0.1257], ["Ge", "1a", 0.4915, 0.7506, 0.3711], ["Ge", "1a", 0.4982, 0.7458, 0.87], ["Ge", "1a", 0.7371, 0.2505, 0.9983], ["Ge", "1a", 0.7436, 0.7462, 0.4991], ["Ge", "1a", 0.7485, 0.7449, 0.9983], ["Ge", "1a", 0.9903, 0.9987, 0.7445], ["Si", "1a", 0.2441, 0.0021, 0.3708], ["Si", "1a", 0.2446, 0.0013, 0.1263], ["Si", "1a", 0.2518, 0.9991, 0.622], ["Si", "1a", 0.491, 0.7489, 0.6234], ["Si", "1a", 0.4927, 0.2452, 0.1258], ["Si", "1a", 0.4964, 0.2449, 0.3727], ["Si", "1a", 0.4963, 0.2463, 0.622], ["Si", "1a", 0.497, 0.2494, 0.8699], ["Si", "1a", 0.7398, 0.2489, 0.4976], ["Si", "1a", 0.74, 0.2506, 0.7458], ["Si", "1a", 0.7417, 0.2463, 0.2486], ["Si", "1a", 0.7439, 0.7447, 0.7443], ["Si", "1a", 0.7515, 0.749, 0.2488], ["Si", "1a", 0.984, 0.4956, 0.2483], ["Si", "1a", 0.986, 0.4966, 0.7459], ["Si", "1a", 0.9885, 0.4937, 0.4974], ["Si", "1a", 0.994, 0, 0.2485], ["Si", "1a", 0.9952, 0.4954, 0.9986]], "relaxed_in": "r²SCAN", "starting_structure": "a calculated one from the Open Quantum Materials Database"}, "values": {"electron_mass_mₑ": 0.32, "electron_masses_by_direction_mₑ": {"at 4° from b": 0.3, "at 10° from a": 0.34, "at 11° from the normal to the ab plane": 0.35}, "electron_density_of_states_mass_mₑ": 1.1, "effective_density_of_conduction_states_at_300_K_per_cm3": 2.9e+19, "conduction_bottom_at": "near k = (0.17, 0, 0)", "distance_to_the_next_conduction_band_eV": 0.03, "hole_mass_mₑ": 0.27, "hole_masses_by_direction_mₑ": {"along b": 0.16, "along a": 0.3, "along c": 0.68}, "hole_density_of_states_mass_mₑ": 0.62, "effective_density_of_valence_states_at_300_K_per_cm3": 1.2e+19, "valence_top_at": "Γ", "distance_to_the_next_valence_band_eV": 0.0}, "ground_state": {"method": "r²SCAN", "program": "dft", "energy_above_hull_meV_per_atom": 8, "magnetic_order": "none"}, "notes_on_the_results": {"notes": ["The remaining notes are on the crystal's structure and ground state.", "At its size, the gap in r²SCAN is typically 20 to 40% too narrow, by our tests, and can be under half the real one."]}, "run_times": {"this_property": ["r²SCAN single point with band energies, 7 runs (32 atoms, 32 k-points): from 19 s (bands at 2 k-points) to 3.4 min (bands at 320 k-points) on 16 vCPUs (AMD EPYC), summing to 14 min.", "BoltzTraP2, band interpolation and Boltzmann transport (32 atoms, 11 bands, 832 irreducible k-points): 23 s on 4 vCPUs (AMD EPYC).", "Together these used 3.7 vCPU-hours."]}}